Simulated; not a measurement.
{"formula": "Rh3Sn2Sb2", "space_group": "P2_1/c", "property": "plasma frequency and Fermi velocity", "method": {"name": "r²SCAN", "program": "The DFT code and BoltzTraP2 26.3.1", "known_error": "In our tests on 28 metals, its plasma frequencies missed the measured ones by 13% in the median and were mostly too high, most of all in the magnets Fe and FeSn, at 1.7 and 2.6 times the measured."}, "notes": ["BoltzTraP2 interpolated the bands from 1547 irreducible k-points. The sums over the Fermi surface are at 300 K, without spin–orbit coupling. The plasma frequency is Drude's, unscreened. All electrons are taken to have one mean free path λ, which isn't calculated. Correlations that make electrons heavier are left out."], "values": {"plasma_frequency_eV": 2.74, "rms_fermi_velocity_1e5_m_per_s": 3.56, "resistivity_times_mean_free_path_1e-16_ohm_m2": 26.2, "lowest_plasma_frequency_eV": 2.08, "highest_plasma_frequency_eV": 3.27, "resistivity_times_mean_free_path_along_best_axis_1e-16_ohm_m2": 20.4, "resistivity_times_mean_free_path_along_worst_axis_1e-16_ohm_m2": 44.1}, "structure": {"cell": {"a": 6.87, "b": 6.867, "c": 6.779, "beta": 113.61}, "sites": [["Rh", "2a", 0, 0, 0], ["Rh", "4e", 0.283, 0.0023, 0.787], ["Sn", "4e", 0.1232, 0.1567, 0.3908], ["Sb", "4e", 0.3674, 0.6709, 0.6611]], "relaxed_in": "r²SCAN", "starting_structure": "a calculated one from the Alexandria database"}, "ground_state": {"method": "r²SCAN", "program": "dft", "energy_above_hull_meV_per_atom": 80, "magnetic_order": "none"}, "notes_on_the_results": {"notes": ["The plasma frequency is 3.27 eV along b, 2.74 at 12° from [101] and 2.08 at 13° from [10−1], with a root mean square of 2.74. On their own k-mesh, these sums have 0.47 states per eV and atom at the Fermi level.", "The resistivity times λ is 20.4 × 10⁻¹⁶ Ω m² along b, 23.4 at 11° from [101] and 44.1 at 12° from [10−1], with a harmonic mean of 26.2."]}, "run_times": {"this_property": ["r²SCAN single point with band energies, 8 runs (14 atoms, 168 k-points): from 25 s (bands at 75 k-points) to 68 s (bands at 774 k-points) on 16 vCPUs (Intel Xeon), summing to 6.2 min.", "BoltzTraP2, band interpolation and Boltzmann transport, 4 runs (14 atoms, 6 bands): from 3 s (75 irreducible k-points) to 9 s (1,547 irreducible k-points) on 4 vCPUs (AMD EPYC), summing to 19 s.", "Together these used 1.7 vCPU-hours."]}}